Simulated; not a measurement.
{"formula": "SrIrTeO6", "space_group": "P-31c", "property": "Bader charges", "method": {"name": "r²SCAN, with Bader's analysis of the density", "program": "our DFT code", "known_error": "In our tests on over 100 crystals, our DFT code's and VASP's mean charges of an element differed by 0.01 e in the median, and by about 0.3 e at most, in perchlorates, where our DFT code's match a calculation with all the electrons."}, "notes": ["Sites are numbered by element in the order of the structure's list, and are given only where an element's atoms differ by 0.05 e or more.", "A range is over the atoms of one site, which the magnetic order or its distortion makes unlike.", "A Bader charge is not an oxidation state: in a salt it's usually smaller, and in an alloy it also counts how the atoms share the space.", "Our own script averages the atoms' charges, and gives any maximum of the density on a bond between two like atoms of a non-metal or metalloid to those atoms.", "The values leave out spin–orbit coupling.", "The remaining notes are on the crystal's structure and ground state.", "The magnetic orders were compared without spin–orbit coupling, which is strong on Ir, and can change which is lowest.", "r²SCAN can choose the wrong magnetic order, or give one to a crystal that really has none."], "caution": "The crystal's structure or ground state is in some doubt; see the notes after the results.", "values": {"mean_charges_e": {"Sr": 1.72, "Ir": 1.82, "Te": 3.29, "O": -1.14}, "charges_of_unlike_sites_e": {"O": {"from": -1.16, "to": -1.1}}, "mean_basin_volumes_Å3": {"Sr": 17.8, "Ir": 12.6, "Te": 9.1, "O": 14.8}}, "structure": {"cell": {"a": 5.256, "c": 10.735}, "sites": [["Sr", "2b", 0, 0, 0], ["Ir", "2c", "1/3", "2/3", 0.25], ["Te", "2d", "2/3", "1/3", 0.25], ["O", "12i", 0.007, 0.3754, 0.6496]], "relaxed_in": "r²SCAN", "starting_structure": "a calculated one from the Alexandria database"}, "ground_state": {"method": "r²SCAN", "program": "our DFT code", "energy_above_hull_meV_per_atom": 28, "magnetic_order": "antiferromagnetic", "kind_of_order_is_decided_in_this_method": false}, "notes_on_the_results": {"notes": ["The remaining notes are on the crystal's structure and ground state.", "The magnetic order is undecided, since the lowest states are too close to rank with confidence.", "The gap depends on the order: in r²SCAN and on the same k-points, another state, with a net moment of 1.0 μB per formula unit, has a gap that is 0.10 eV narrower.", "A distortion to a lower symmetry strains the crystal by up to 1.5% and shifts atoms by up to 0.05 Å, which is averaged out in the structure that is given.", "Without a U, the gap in r²SCAN of a compound with moments on an open d shell can be several times too narrow."]}, "run_times": {"this_property": ["Our DFT code, r²SCAN single point with Bader charges (18 atoms, 147 k-points, spin-polarised): 56 s on 16 vCPUs (AMD EPYC)."]}}